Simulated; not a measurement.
{"formula": "Mn2SiO4", "space_group": "Pnma", "property": "altermagnetism and spin splitting", "method": {"name": "r²SCAN+U (U = 1.7 eV on Mn)", "program": "dft", "known_error": "Its classing of a given order agreed with a second analysis for all 137 antiferromagnets in our tests, and r²SCAN overstated the largest splitting by 40% in the one metal that we set against photoemission (Yang et al., arXiv:2405.12575)."}, "notes": ["These values belong to the calculated collinear order, which may well not be the real one, and another order would have others.", "In the calculated order, spins are parallel out to 3.36 Å, and opposed in all of the Mn1–Mn2 pairs at 3.68 Å and in all at 3.77 Å. An element's sites are numbered as they come in the structure. The real crystal's pattern can be another.", "A mean splitting is over a k-mesh with points where symmetry allows no splitting, which in our tests made it typically 5% too low, and can hide most of a small one.", "The search can miss an order that alternates from cell to cell, which would be no altermagnet. In our tests on 166 altermagnets that such a search had put below all other sorts of order, a missed one cut that lead by over 25% in a quarter of them, and lay below the altermagnet in two.", "The remaining notes are on the crystal's structure and ground state.", "In our tests on oxides of divalent Mn or Ni, the gap in r²SCAN with a U was mostly too narrow, by up to 1.8 eV.", "r²SCAN+U can choose the wrong magnetic order, or give one to a crystal that really has none."], "values": {"is_altermagnet": true, "largest_spin_moment_within_a_sphere_μB": 4.26, "wave_type": "d", "mean_splitting_in_the_top_1_eV_of_filled_states_eV": 0.018, "mean_splitting_in_the_bottom_1_eV_of_empty_states_eV": 0.005, "largest_splitting_in_those_filled_states_eV": 0.19, "is_clearly_below_other_sorts_of_order": null, "best_other_order_less_best_altermagnet_meV_per_magnetic_atom": 1.6}, "measured": ["Measured: ordered moment 4.33 μB (tephroite, single crystal, for Mn, 20 K, M2 site, antiferromagnetic component, in applied magnetic field, polarized neutron diffraction)."], "structure": {"cell": {"a": 10.586, "b": 6.273, "c": 4.903}, "sites": [["Mn", "4a", 0, 0, 0], ["Mn", "4c", 0.219, 0.25, 0.486], ["Si", "4c", 0.4034, 0.25, 0.9269], ["O", "4c", 0.0467, 0.25, 0.7105], ["O", "4c", 0.4063, 0.25, 0.2575], ["O", "8d", 0.164, 0.5415, 0.2867]], "relaxed_in": "r²SCAN+U (U = 1.7 eV on Mn)", "starting_structure": "a measured one from the Crystallography Open Database"}, "ground_state": {"method": "r²SCAN+U", "program": "dft", "energy_above_hull_meV_per_atom": 0, "magnetic_order": "antiferromagnetic"}, "notes_on_the_results": {"notes": ["It is an altermagnet, of d-wave type. No translation or inversion takes one spin's atoms to the other's, but a twofold screw rotation does. So the two spins' bands are split, with a sign that changes across two surfaces through Γ. Of the orders that were searched, the best that isn't an altermagnet lies 1.6 meV per Mn higher.", "The splittings leave out spin–orbit coupling, and are between each band and the same band of the other spin at its k-point. The largest splitting found in the top 1 eV of the filled states is 0.19 eV, between −0.83 and −0.64 eV from the valence top, at a point near k = (0.33, 0, 0.29). Bands are paired in order of energy, which understates a splitting where they cross. Here k is in the reciprocal axes of the conventional cell."]}}